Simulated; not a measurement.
{"formula": "SrAuGe", "space_group": "P-6m2", "property": "orbital make-up of the electronic states", "method": {"name": "r²SCAN, with Löwdin's projections of the states", "program": "our DFT code", "known_error": "In our tests on 61 crystals, our DFT code and VASP agreed within 0.05 eV on a centre and 1 point on a share nine times in ten, but another choice of orbitals often changes a share by 10 to 60% of itself, and typically moves a centre by 0.1 eV, or by 0.3 for an early metal's d and 0.7 for a metal's p."}, "notes": ["Our DFT code projects the states on free atoms' orbitals, made orthogonal by Löwdin's method, and our own script averages over energy, so counts and shares are approximate.", "A shell's centre is the mean energy of the middle 80% of its filled states, over all its element's atoms, and its marks are the means around their 10% and 90% points. Its count includes its share of the bonds, so a formally empty shell has one too.", "Energies are from the Fermi level, and states are counted down to −12 eV, or −17 for Ge 4s and Ge 4p. A shell may have gaps between its marks, so its centre is a mean and needn't be a level. Weight in a distant band can pull a mark far out, and the centre too.", "Densities of states are of both spins, and are converged to about 5%, except beside narrow peaks and in dips. Those at the Fermi level are averaged over about 0.1 eV, so beside a steep edge they take in its tail.", "The rest of the states lies in shells that aren't named, such as most elements' outer s, or in no orbital, as between the atoms. Most metals' empty p shells aren't projected on, so their neighbours' counts and shares take in part of that weight.", "The empty d shell of Sr is projected on for the shares, and not for the counts.", "The d shell of Sr is wide enough to take in part of the neighbours' states, so its weight at the Fermi level can be too high.", "These states are calculated without spin–orbit coupling, which would split Au 5d."], "caution": "The crystal's structure or ground state is in some doubt; see the notes after the results.", "values": {"filled_shells": {"Au 5d": {"electrons_per_atom": 9.7, "centre_eV": -4.85, "lower_mark_eV": -5.6, "upper_mark_eV": -3.8}, "Ge 4s": {"electrons_per_atom": 1.7, "centre_eV": -8.28, "lower_mark_eV": -9.6, "upper_mark_eV": -2.7}, "Ge 4p": {"electrons_per_atom": 3.6, "centre_eV": -2.19, "lower_mark_eV": -5.5, "upper_mark_eV": -0.3}}, "states_at_the_fermi_level_per_eV_per_atom": 0.48, "mean_states_per_eV_per_atom_in_ranges_from_the_fermi_level": {"−1.5 to 0 eV": 0.57, "−0.3 to 0 eV": 0.51, "0 to 0.3 eV": 0.45, "0 to 1.5 eV": 0.35}, "shares_at_the_fermi_level_percent": {"Ge 4p": 59, "Sr 4d": 23, "Au 5d": 9, "Ge 4s": 2, "the rest": 8}, "states_at_the_fermi_level_per_eV_per_atom_of_its_element": {"Sr 4d": 0.33, "Au 5d": 0.13, "Ge 4s": 0.024, "Ge 4p": 0.84}}, "structure": {"cell": {"a": 4.433, "c": 4.458}, "sites": [["Sr", "1a", 0, 0, 0], ["Au", "1d", "1/3", "2/3", 0.5], ["Ge", "1f", "2/3", "1/3", 0.5]], "relaxed_in": "r²SCAN", "starting_structure": "a calculated one, made by putting other elements into a structure from the Materials Project or the Crystallography Open Database and relaxing it with the learned potential PET-OMat"}, "ground_state": {"method": "r²SCAN", "program": "our DFT code", "energy_above_hull_meV_per_atom": 5, "magnetic_order": "none"}, "notes_on_the_results": {"notes": ["Within 1.5 eV of the Fermi level the density of states, per eV and atom and averaged over about 0.1 eV, is highest (0.73) at −0.75 eV. It stays above half of that from −1.83 to +0.38 eV, which reaches beyond those 1.5 eV. Within 1.5 eV of the Fermi level it is lowest (0.25) at the upper end of that range.", "The remaining notes are on the crystal's structure and ground state.", "The crystal lies 5 meV per atom above another structure of this formula, one from our own calculations in space group Imm2."]}, "run_times": {"this_property": ["Our DFT code, r²SCAN single point with density of states, 2 runs (3 atoms, 648 k-points, 4,335-point k-mesh for the density of states): 23 to 25 s each on 4 vCPUs (AMD EPYC).", "Of these, the runs added for the analysis of the shells (methods run: r²SCAN) used 92 vCPU-seconds.", "Of these, the runs added for the analysis of the Fermi level (methods run: r²SCAN) used 1.7 vCPU-minutes.", "A calculation may also rest on runs that weren't added for it."]}}